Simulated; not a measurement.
{"formula": "LiPaNSe", "space_group": "R-3m", "property": "effective masses", "method": {"name": "r²SCAN without spin–orbit coupling or phonons, as the bare bands' conductivity masses, averaged over each edge's carriers at 300 K", "program": "The DFT code and BoltzTraP2 26.3.1"}, "notes": ["A carrier's mass is the harmonic mean over directions.", "The distance to the next band is the least at one k-point, among the states within 0.1 eV of the edge.", "The moments are held in their order, which a real crystal may have lost at 300 K. Another order, even of nearly the same energy, can halve or double a heavy mass.", "In reality an actinide's 5f bands are much changed by spin–orbit coupling and by correlation, which are left out, so the figures for any edge that is made of them are only a rough guide.", "Coordinates of k are in the reciprocal axes of the conventional cell.", "The remaining notes are on the crystal's structure and ground state.", "Few compounds of Pa have been made, so a missing competing phase is likelier than usual.", "A partly filled 5f shell has several states in r²SCAN, and a calculation can end in one that is up to 0.1 eV per atom above the lowest, with another gap and another ranking of the magnetic orders.", "r²SCAN puts the filled 5f levels of protactinium too high and the empty ones too low, so the real gap may be much wider than r²SCAN's.", "r²SCAN can choose the wrong magnetic order, or give one to a crystal that really has none."], "caution": "Some of these results are doubtful; see the notes after them.", "structure": {"cell": {"a": 3.953, "c": 31.629}, "sites": [["Li", "6c", 0, 0, 0.1941], ["Pa", "6c", 0, 0, 0.3768], ["N", "6c", 0, 0, 0.3063], ["Se", "6c", 0, 0, 0.1106]], "relaxed_in": "r²SCAN", "starting_structure": "a calculated one from the Alexandria database"}, "values": {"electron_mass_mₑ": 4.4, "electron_masses_by_direction_mₑ": {"in the ab plane": 3.3, "along c": 12}, "electron_density_of_states_mass_mₑ": 7.9, "effective_density_of_conduction_states_at_300_K_per_cm3": 5.6e+20, "conduction_bottom_at": "zone-boundary point k = (0.5, 0, 0.5)", "distance_to_the_next_conduction_band_of_its_spin_eV": 0.09, "hole_mass_mₑ": 9.1, "hole_masses_by_direction_mₑ": {"in the ab plane": 7.2, "along c": 20}, "hole_density_of_states_mass_mₑ": 17, "effective_density_of_valence_states_at_300_K_per_cm3": 1.7e+21, "valence_top_at": "near k = (0.23, 0.23, 1.5)", "distance_to_the_next_valence_band_of_its_spin_eV": 2.19}, "ground_state": {"method": "r²SCAN", "program": "dft", "energy_above_hull_meV_per_atom": 36, "magnetic_order": "antiferromagnetic"}, "notes_on_the_results": {"notes": ["HSE06 puts the conduction bottom near k = (0.33, 0.33, 0.45), so the electrons' masses may differ from these.", "HSE06 puts the valence top near k = (0.33, 0.33, 0.45), so the holes' masses may differ from these.", "The remaining notes are on the crystal's structure and ground state.", "The ground state's moments on protactinium are the spins alone, without the orbital moments that spin–orbit coupling brings. The real moments on protactinium, and their order, may be quite different, or they may vanish."], "on_the_method": {"known_error": "We have no test on magnets or on bands as narrow as its electrons' and holes', whose masses depend strongly on the functional, and whose real carriers often hop as small polarons."}}, "run_times": {"this_property": ["r²SCAN single point with band energies, 2 runs (8 atoms, 338 k-points, spin-polarised): 25 s (bands at 49 k-points) and 26 s (bands at 31 k-points) on 4 vCPUs (Intel Xeon).", "r²SCAN single point with band energies, 3 runs (8 atoms, 338 k-points, spin-polarised): from 39 s to 43 s (both of those: bands at 320 k-points) on 16 vCPUs (Intel Xeon), summing to 2.1 min.", "BoltzTraP2, band interpolation and Boltzmann transport (8 atoms, 10 bands, 322 irreducible k-points): 8 s on 4 vCPUs (AMD EPYC).", "Together these used 37 vCPU-minutes."]}}